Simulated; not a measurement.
{"formula": "Ba2RhPd3In4", "space_group": "P-4m2", "property": "electric field gradients and quadrupole couplings", "method": {"name": "r²SCAN", "program": "our DFT code", "known_error": "In our tests on 74 crystals, 83 quadrupole couplings of various elements lay typically 10% from the measured ones, and within 25% four times in five, though small ones can be far off."}, "notes": ["The gradients are for atoms at rest. Vzz is the tensor's principal value of largest size. A coupling is the size of eQVzz/h, for the isotope's tabulated quadrupole moment Q (Stone, IAEA, INDC(NDS)-0833, 2021). A site's number counts its element's sites in the structure's order.", "Spin–orbit coupling is left out, which can move the gradients at and beside In. In our tests it moved some heavy elements' by next to nothing, and Bi's in Bi₂Se₃ by over half."], "caution": "Some of these results are doubtful; see the notes after them.", "structure": {"cell": {"a": 4.736, "c": 10.876}, "sites": [["Ba", "2g", 0, 0.5, 0.2363], ["Rh", "1a", 0, 0, 0], ["Pd", "1b", 0.5, 0.5, 0], ["Pd", "2g", 0, 0.5, 0.6291], ["In", "1c", 0.5, 0.5, 0.5], ["In", "1d", 0, 0, 0.5], ["In", "2g", 0, 0.5, 0.8826]], "relaxed_in": "r²SCAN", "starting_structure": "a calculated one from the Alexandria database"}, "values": {"sites": {"Ba": {"Vzz_1e21_V_per_m2": 1.43, "asymmetry": 0.3, "isotope": "137Ba", "quadrupole_coupling_size_MHz": 8.18, "highest_NQR_line_MHz": 4.15}, "Rh": {"Vzz_1e21_V_per_m2": 0.86, "asymmetry": 0.0}, "Pd1": {"Vzz_1e21_V_per_m2": 8.7, "asymmetry": 0.0, "isotope": "105Pd", "quadrupole_coupling_size_MHz": 139, "highest_NQR_line_MHz": 41.7}, "Pd2": {"Vzz_1e21_V_per_m2": -3.76, "asymmetry": 0.01, "isotope": "105Pd", "quadrupole_coupling_size_MHz": 60.0, "highest_NQR_line_MHz": 18.0}, "In1": {"Vzz_1e21_V_per_m2": 1.78, "asymmetry": 0.0, "Vzz_axis": "along c", "isotope": "115In", "quadrupole_coupling_size_MHz": 33.2, "highest_NQR_line_MHz": 5.53}, "In2": {"Vzz_1e21_V_per_m2": 1.59, "asymmetry": 0.0, "Vzz_axis": "along c", "isotope": "115In", "quadrupole_coupling_size_MHz": 29.7, "highest_NQR_line_MHz": 4.95}, "In3": {"Vzz_1e21_V_per_m2": 6.46, "asymmetry": 0.75, "Vzz_axis": "at right angles to c", "isotope": "115In", "quadrupole_coupling_size_MHz": 121, "highest_NQR_line_MHz": 19.2}}}, "ground_state": {"method": "r²SCAN", "program": "our DFT code", "energy_above_hull_meV_per_atom": 31, "magnetic_order": "none"}, "notes_on_the_results": {"notes": ["At In1, a coarser mesh of k-points changes the gradient by 7%.", "By Löwdin's projections, In1's p orbital along the axis of Vzz holds 0.64 electrons, and the two across it 0.65 each on average; In2's p orbital along the axis of Vzz holds 0.64 electrons, and the two across it 0.65 each on average; In3's p orbital along the axis of Vzz holds 0.64 electrons, and the two across it 0.70 each on average. These counts move charge from anions to cations, so they compare only between sites with like neighbours, and to about 0.03 electron. In our tests an imbalance of under 0.2 electron followed the gradient poorly.", "The gradient at Pd1 and Pd2 is what is left of large parts that cancel. In our repeats of gradients over 0.3 × 10²¹ V/m² that passed our other checks, our DFT code's and VASP's sizes differed by over a quarter at 3 of 36 sites of Pd and 12 of 55 of Pt.", "At Ba, Rh, Pd1 and Pd2, a coarser mesh of k-points may change the gradient by up to a quarter, or by 0.04 × 10²¹ V/m² where it is small."]}, "run_times": {"this_property": ["Our DFT code, r²SCAN single point with electric field gradients, 2 runs (10 atoms): 17 s (768 k-points) and 28 s (1,620 k-points) on 16 vCPUs (AMD EPYC).", "Our DFT code, r²SCAN single point (10 atoms, 384 k-points): 47 s on 4 vCPUs (AMD EPYC).", "Together these used 15 vCPU-minutes."]}}